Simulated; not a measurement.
{"formula": "Na2Sr3ZrO6", "space_group": "C2/m", "property": "electric field gradients and quadrupole couplings", "method": {"name": "r²SCAN", "program": "dft", "known_error": "In our tests on 74 crystals, 83 quadrupole couplings of various elements lay typically 10% from the measured ones, and within 25% four times in five, though small ones can be far off."}, "notes": ["The gradients are for atoms at rest. Vzz is the tensor's principal value of largest size. A coupling is the size of eQVzz/h, for the isotope's tabulated quadrupole moment Q (Stone, IAEA, INDC(NDS)-0833, 2021). A site's number counts its element's sites in the structure's order.", "The remaining notes are on the crystal's structure and ground state.", "The gap in r²SCAN is typically 20 to 30% too narrow, by our tests."], "values": {"sites": {"Na": {"Vzz_1e21_V_per_m2": 1.03, "asymmetry": 0.07, "Vzz_axis": "at 57° to its shortest bond (to O)", "isotope": "23Na", "quadrupole_coupling_size_MHz": 2.59, "highest_NQR_line_MHz": 1.3}, "Sr1": {"Vzz_1e21_V_per_m2": -14.3, "asymmetry": 0.63, "isotope": "87Sr", "quadrupole_coupling_size_MHz": 106, "highest_NQR_line_MHz": 17.0}, "Sr2": {"Vzz_1e21_V_per_m2": -7.61, "asymmetry": 0.35, "isotope": "87Sr", "quadrupole_coupling_size_MHz": 56.1, "highest_NQR_line_MHz": 9.26}, "Zr": {"Vzz_1e21_V_per_m2": -1.03, "asymmetry": 0.56, "isotope": "91Zr", "quadrupole_coupling_size_MHz": 4.38, "highest_NQR_line_MHz": 1.25}, "O1": {"Vzz_1e21_V_per_m2": 1.16, "asymmetry": 0.53, "isotope": "17O", "quadrupole_coupling_size_MHz": 0.717, "highest_NQR_line_MHz": 0.205}, "O2": {"Vzz_1e21_V_per_m2": 1.22, "asymmetry": 0.15, "isotope": "17O", "quadrupole_coupling_size_MHz": 0.757, "highest_NQR_line_MHz": 0.226}}}, "structure": {"cell": {"a": 6.079, "b": 10.45, "c": 5.914, "beta": 109.91}, "sites": [["Na", "4g", 0, 0.1654, 0], ["Sr", "2c", 0, 0, 0.5], ["Sr", "4h", 0, 0.3268, 0.5], ["Zr", "2b", 0, 0.5, 0], ["O", "4i", 0.289, 0, 0.2299], ["O", "8j", 0.2213, 0.3544, 0.2284]], "relaxed_in": "r²SCAN", "starting_structure": "a calculated one from the Alexandria database"}, "ground_state": {"method": "r²SCAN", "program": "dft", "energy_above_hull_meV_per_atom": 70, "magnetic_order": "none"}, "run_times": {"this_property": ["r²SCAN single point with electric field gradients (12 atoms, 252 k-points): 21 s on 4 vCPUs (Intel Xeon)."]}}